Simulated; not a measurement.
{"material": "AlN/Al₀.₄₃₇₅Ga₀.₅₆₂₅N on AlN(0001)", "family": "junctions of wurtzite nitrides and oxides", "design": {"substrate": "AlN", "face": "0001", "first": "AlN", "second": "Al0.4375Ga0.5625N"}, "junction": "AlN/Al₀.₄₃₇₅Ga₀.₅₆₂₅N on AlN(0001)", "substrate": "AlN", "face": "0001", "method": "VASP. Each layer is strained to the substrate's lattice and relaxed in r²SCAN+rVV10. Its band edges are HSE06's, plus the shift that spin–orbit coupling gives the valence edge in r²SCAN. A superlattice of the two, relaxed in r²SCAN, lines them up. An alloy's conduction edge is the centre of its lowest unfolded valley.", "check_against_measurements": {"summary": "Against ten measured wurtzite junctions, all with GaN or ZnO as one side, changes in the barrier for holes were worse than predicting none. That comes from ScAlN on GaN, which missed a second-hand value (Jin et al., 2020, as quoted by Lonergan et al., 2026) by 0.79 eV. Our DFT code gives the same barrier within 0.01, and the cause is unchecked. Scandium was left out of these rules after that was seen. The other nine missed by 0.07 on average, where their measured barriers average only 0.11 and none is over 0.25, so they miss the bar too. Of four barriers for electrons, two came out at about half the measured value, and one at over twice it. Larger barriers are unchecked, and the gaps weren't scored.", "properties": {"barrier for electrons": {"bar": "missed, with only four measured junctions against the six needed, which were 0.18 eV off on barriers that average 0.33", "least_change_taken_as_resolved": "0.35 eV"}, "barrier for holes": {"bar": "missed, with an error in a change of 0.25 eV, or 0.09 without one junction with scandium, where predicting no change has 0.17 and the bar is half of that", "least_change_taken_as_resolved": "0.35 eV"}}, "failed": {"barrier for holes, counting one junction with scandium, which was then left out of the family": "an error in a change of 0.25 eV, against a bar of 0.09 and 0.17 for predicting no change"}}, "limits": "The atoms are at rest and the interfaces abrupt. Each layer is taken as coherent and uniform, whether or not it could be grown so. This method's gaps are mostly too small, by up to about 0.3 eV in cubic III–V compounds, 0.5 in cubic II–VI ones and 0.9 in ZnO, so it can close a narrow gap that is really open. On this polar face the layers' polarisation gives them fields. The barriers are the steps at the interfaces, without those. An alloy's small cell can split its top valence bands without any strain, which lifts its valence edge. The small cell also mixes the valleys, so the conduction edge can lie 0.3 eV above the cell's lowest level, and is then uncertain by about 0.1. The line-up is the mean over two cuts of the alloy's cell, of which the first is shown.", "definition": "A barrier is the step in energy that a carrier meets in passing from the first layer into the second, as the mean of the superlattice's two interfaces. For electrons it is the second layer's conduction edge less the first's, and for holes the first layer's valence edge less the second's.", "barriers_eV": {"HSE06": {"electrons": -0.895, "holes": -0.476}, "HSE06 with spin–orbit coupling": {"electrons": -0.895, "holes": -0.477}}, "alignment_as_calculated": "of type I, with both carriers in the second layer", "fields_along_0001_in_the_superlattices_layers_MV_per_cm": [3.6, -3.7], "first_layer": {"material": "AlN", "cell": "four atoms", "unstrained_a_by_Vegards_law_A": 3.102, "mean_strain_in_plane_percent": 0.0, "strain_along_growth_axis_percent": 0.0, "mean_tensile_stress_in_plane_GPa": 0.0, "mean_bond_lengths_A": {"Al–N": 1.888}, "band_gap_eV": {"HSE06": 5.637, "HSE06 with spin–orbit coupling": 5.636}, "HSE06_valleys_above_conduction_edge_eV": {"Γ": [-0.0], "U": [0.67, 0.67, 0.67], "K": [0.71], "M": [1.55, 1.55, 1.55]}, "r2SCAN_splitting_of_top_two_valence_bands_eV": 0.223, "structure_before_relaxing": {"cell_A": [[3.102, 0.0, 0.0], [-1.551, 2.686, 0.0], [0.0, 0.0, 4.97]], "symbols": ["Al", "N", "Al", "N"], "positions_A": [[-0.0, 1.791, 1.242], [-0.0, 1.791, 3.106], [1.551, 0.895, 3.728], [1.551, 0.895, 0.621]]}, "structure_after_relaxing": {"cell_A": [[3.102, 0.0, 0.0], [-1.551, 2.686, 0.0], [0.0, 0.0, 4.97]], "symbols": ["Al", "N", "Al", "N"], "positions_A": [[0.0, 1.791, 1.226], [-0.0, 1.791, 3.123], [1.551, 0.895, 3.711], [1.551, 0.895, 0.638]]}}, "second_layer": {"material": "Al0.4375Ga0.5625N", "cell": "one special quasirandom structure of 32 atoms", "unstrained_a_by_Vegards_law_A": 3.147, "mean_strain_in_plane_percent": -1.43, "strain_along_growth_axis_percent": 0.86, "mean_tensile_stress_in_plane_GPa": -6.8, "mean_bond_lengths_A": {"Al–N": 1.88, "Ga–N": 1.931}, "band_gap_eV": {"HSE06": 4.265, "HSE06 with spin–orbit coupling": 4.265}, "HSE06_valleys_above_conduction_edge_eV": {"Γ": [0.0], "U": [1.43, 1.43, 1.43], "K": [1.84], "M": [2.42, 2.45, 2.43]}, "r2SCAN_splitting_of_top_two_valence_bands_by_strain_and_the_cells_low_symmetry_eV": 0.019, "structure_before_relaxing": {"cell_A": [[6.204, 0.0, 0.0], [-3.102, 5.373, 0.0], [0.0, 0.0, 10.266]], "symbols": ["Al", "N", "Al", "N", "Ga", "N", "Ga", "N", "Al", "N", "Al", "N", "Ga", "N", "Ga", "N", "Ga", "N", "Ga", "N", "Al", "N", "Ga", "N", "Ga", "N", "Al", "N", "Ga", "N", "Al", "N"], "positions_A": [[-0.0, 1.791, 1.283], [-0.0, 1.791, 3.208], [1.551, 0.895, 3.85], [1.551, 0.895, 0.642], [-0.0, 1.791, 6.416], [-0.0, 1.791, 8.341], [1.551, 0.895, 8.983], [1.551, 0.895, 5.775], [-1.551, 4.477, 1.283], [-1.551, 4.477, 3.208], [-0.0, 3.582, 3.85], [-0.0, 3.582, 0.642], [-1.551, 4.477, 6.416], [-1.551, 4.477, 8.341], [-0.0, 3.582, 8.983], [-0.0, 3.582, 5.775], [3.102, 1.791, 1.283], [3.102, 1.791, 3.208], [4.653, 0.895, 3.85], [4.653, 0.895, 0.642], [3.102, 1.791, 6.416], [3.102, 1.791, 8.341], [4.653, 0.895, 8.983], [4.653, 0.895, 5.775], [1.551, 4.477, 1.283], [1.551, 4.477, 3.208], [3.102, 3.582, 3.85], [3.102, 3.582, 0.642], [1.551, 4.477, 6.416], [1.551, 4.477, 8.341], [3.102, 3.582, 8.983], [3.102, 3.582, 5.775]]}, "structure_after_relaxing": {"cell_A": [[6.204, 0.0, 0.0], [-3.102, 5.373, 0.0], [0.0, 0.0, 10.266]], "symbols": ["Al", "N", "Al", "N", "Ga", "N", "Ga", "N", "Al", "N", "Al", "N", "Ga", "N", "Ga", "N", "Ga", "N", "Ga", "N", "Al", "N", "Ga", "N", "Ga", "N", "Al", "N", "Ga", "N", "Al", "N"], "positions_A": [[0.005, 1.791, 1.303], [0.034, 1.807, 3.194], [1.549, 0.892, 3.833], [1.519, 0.875, 0.686], [0.009, 1.795, 6.4], [0.004, 1.795, 8.335], [1.555, 0.895, 8.999], [1.586, 0.912, 5.727], [-1.558, 4.476, 1.301], [-1.557, 4.477, 3.206], [-0.006, 3.58, 3.819], [-0.035, 3.564, 0.699], [-1.551, 4.477, 6.401], [-1.583, 4.459, 8.347], [-0.006, 3.583, 9.014], [-0.003, 3.583, 5.703], [3.1, 1.8, 1.299], [3.069, 1.814, 3.239], [4.655, 0.899, 3.855], [4.686, 0.917, 0.667], [3.093, 1.796, 6.402], [3.094, 1.831, 8.302], [4.646, 0.901, 8.983], [4.619, 0.913, 5.798], [1.562, 4.473, 1.297], [1.558, 4.439, 3.243], [3.109, 3.583, 3.849], [3.141, 3.601, 0.603], [1.551, 4.466, 6.41], [1.579, 4.454, 8.363], [3.105, 3.577, 8.979], [3.104, 3.543, 5.734]]}}, "superlattice_before_relaxing": {"cell_A": [[6.204, 0.0, 0.0], [-3.102, 5.373, 0.0], [0.0, 0.0, 30.31]], "symbols": ["Al", "N", "Al", "N", "Al", "N", "Al", "N", "Al", "N", "Al", "N", "Al", "N", "Al", "N", "Al", "N", "Al", "N", "Al", "N", "Al", "N", "Al", "N", "Al", "N", "Al", "N", "Al", "N", "Al", "N", "Al", "N", "Al", "N", "Al", "N", "Al", "N", "Al", "N", "Al", "N", "Al", "N", "Al", "N", "Al", "N", "Ga", "N", "Ga", "N", "Al", "N", "Al", "N", "Ga", "N", "Ga", "N", "Ga", "N", "Ga", "N", "Al", "N", "Ga", "N", "Ga", "N", "Al", "N", "Ga", "N", "Al", "N", "Al", "N", "Al", "N", "Al", "N", "Al", "N", "Ga", "N", "Ga", "N", "Ga", "N", "Al", "N"], "positions_A": [[-0.0, 1.791, 1.226], [-0.0, 1.791, 3.123], [1.551, 0.895, 3.711], [1.551, 0.895, 0.638], [-0.0, 1.791, 6.196], [-0.0, 1.791, 8.093], [1.551, 0.895, 8.681], [1.551, 0.895, 5.608], [-0.0, 1.791, 11.166], [-0.0, 1.791, 13.063], [1.551, 0.895, 13.651], [1.551, 0.895, 10.578], [-1.551, 4.477, 1.226], [-1.551, 4.477, 3.123], [-0.0, 3.582, 3.711], [-0.0, 3.582, 0.638], [-1.551, 4.477, 6.196], [-1.551, 4.477, 8.093], [-0.0, 3.582, 8.681], [-0.0, 3.582, 5.608], [-1.551, 4.477, 11.166], [-1.551, 4.477, 13.063], [-0.0, 3.582, 13.651], [-0.0, 3.582, 10.578], [3.102, 1.791, 1.226], [3.102, 1.791, 3.123], [4.653, 0.895, 3.711], [4.653, 0.895, 0.638], [3.102, 1.791, 6.196], [3.102, 1.791, 8.093], [4.653, 0.895, 8.681], [4.653, 0.895, 5.608], [3.102, 1.791, 11.166], [3.102, 1.791, 13.063], [4.653, 0.895, 13.651], [4.653, 0.895, 10.578], [1.551, 4.477, 1.226], [1.551, 4.477, 3.123], [3.102, 3.582, 3.711], [3.102, 3.582, 0.638], [1.551, 4.477, 6.196], [1.551, 4.477, 8.093], [3.102, 3.582, 8.681], [3.102, 3.582, 5.608], [1.551, 4.477, 11.166], [1.551, 4.477, 13.063], [3.102, 3.582, 13.651], [3.102, 3.582, 10.578], [0.005, 1.791, 16.214], [0.034, 1.807, 18.105], [1.549, 0.892, 18.744], [1.519, 0.875, 15.596], [0.009, 1.795, 21.311], [0.004, 1.795, 23.245], [1.555, 0.895, 23.909], [1.586, 0.912, 20.638], [-1.558, 4.476, 16.212], [-1.557, 4.477, 18.116], [-0.006, 3.58, 18.729], [-0.035, 3.564, 15.609], [-1.551, 4.477, 21.311], [-1.583, 4.459, 23.258], [-0.006, 3.583, 23.925], [-0.003, 3.583, 20.614], [3.1, 1.8, 16.209], [3.069, 1.814, 18.149], [4.655, 0.899, 18.766], [4.686, 0.917, 15.577], [3.093, 1.796, 21.312], [3.094, 1.831, 23.213], [4.646, 0.901, 23.893], [4.619, 0.913, 20.709], [1.562, 4.473, 16.207], [1.558, 4.439, 18.154], [3.109, 3.583, 18.759], [3.141, 3.601, 15.513], [1.551, 4.466, 21.321], [1.579, 4.454, 23.273], [3.105, 3.577, 23.89], [3.104, 3.543, 20.644], [0.005, 1.791, 26.48], [0.034, 1.807, 28.371], [1.549, 0.892, 29.01], [1.519, 0.875, 25.862], [-1.558, 4.476, 26.478], [-1.557, 4.477, 28.382], [-0.006, 3.58, 28.995], [-0.035, 3.564, 25.875], [3.1, 1.8, 26.475], [3.069, 1.814, 28.415], [4.655, 0.899, 29.032], [4.686, 0.917, 25.843], [1.562, 4.473, 26.473], [1.558, 4.439, 28.42], [3.109, 3.583, 29.025], [3.141, 3.601, 25.78]]}, "superlattice_after_relaxing": {"cell_A": [[6.204, 0.0, 0.0], [-3.102, 5.373, 0.0], [0.0, 0.0, 30.31]], "symbols": ["Al", "N", "Al", "N", "Al", "N", "Al", "N", "Al", "N", "Al", "N", "Al", "N", "Al", "N", "Al", "N", "Al", "N", "Al", "N", "Al", "N", "Al", "N", "Al", "N", "Al", "N", "Al", "N", "Al", "N", "Al", "N", "Al", "N", "Al", "N", "Al", "N", "Al", "N", "Al", "N", "Al", "N", "Al", "N", "Al", "N", "Ga", "N", "Ga", "N", "Al", "N", "Al", "N", "Ga", "N", "Ga", "N", "Ga", "N", "Ga", "N", "Al", "N", "Ga", "N", "Ga", "N", "Al", "N", "Ga", "N", "Al", "N", "Al", "N", "Al", "N", "Al", "N", "Al", "N", "Ga", "N", "Ga", "N", "Ga", "N", "Al", "N"], "positions_A": [[0.007, 1.795, 1.223], [0.004, 1.793, 3.115], [1.551, 0.895, 3.713], [1.549, 0.894, 0.604], [-0.001, 1.79, 6.2], [-0.001, 1.79, 8.092], [1.55, 0.895, 8.689], [1.551, 0.895, 5.605], [0.0, 1.791, 11.179], [0.001, 1.792, 13.07], [1.546, 0.891, 13.672], [1.55, 0.896, 10.581], [-1.549, 4.478, 1.214], [-1.55, 4.478, 3.11], [-0.0, 3.582, 3.714], [-0.002, 3.581, 0.603], [-1.552, 4.477, 6.202], [-1.552, 4.477, 8.093], [-0.0, 3.581, 8.689], [-0.001, 3.582, 5.605], [-1.55, 4.477, 11.177], [-1.55, 4.478, 13.066], [-0.005, 3.58, 13.674], [-0.0, 3.581, 10.58], [3.096, 1.794, 1.22], [3.098, 1.792, 3.113], [4.653, 0.895, 3.705], [4.656, 0.897, 0.672], [3.102, 1.791, 6.2], [3.102, 1.791, 8.093], [4.652, 0.895, 8.692], [4.653, 0.895, 5.6], [3.1, 1.789, 11.184], [3.099, 1.788, 13.078], [4.655, 0.896, 13.667], [4.652, 0.895, 10.585], [1.55, 4.47, 1.22], [1.55, 4.474, 3.113], [3.102, 3.582, 3.711], [3.105, 3.584, 0.616], [1.551, 4.478, 6.2], [1.551, 4.477, 8.093], [3.101, 3.581, 8.692], [3.102, 3.582, 5.603], [1.549, 4.476, 11.183], [1.547, 4.476, 13.078], [3.105, 3.583, 13.663], [3.1, 3.581, 10.585], [0.004, 1.792, 16.194], [0.035, 1.808, 18.097], [1.549, 0.892, 18.733], [1.515, 0.872, 15.568], [0.01, 1.794, 21.304], [0.004, 1.795, 23.249], [1.556, 0.895, 23.907], [1.586, 0.913, 20.635], [-1.551, 4.478, 16.201], [-1.553, 4.478, 18.114], [-0.006, 3.58, 18.723], [-0.037, 3.563, 15.572], [-1.552, 4.477, 21.301], [-1.583, 4.46, 23.258], [-0.006, 3.584, 23.917], [-0.002, 3.583, 20.614], [3.098, 1.792, 16.197], [3.069, 1.811, 18.146], [4.656, 0.9, 18.755], [4.687, 0.914, 15.556], [3.093, 1.797, 21.303], [3.095, 1.832, 23.214], [4.646, 0.902, 23.893], [4.62, 0.914, 20.708], [1.552, 4.474, 16.202], [1.554, 4.44, 18.154], [3.11, 3.583, 18.744], [3.138, 3.603, 15.547], [1.553, 4.466, 21.313], [1.581, 4.455, 23.277], [3.106, 3.577, 23.888], [3.105, 3.543, 20.639], [0.006, 1.794, 26.48], [0.037, 1.811, 28.377], [1.546, 0.891, 29.013], [1.521, 0.875, 25.872], [-1.555, 4.475, 26.478], [-1.554, 4.476, 28.393], [-0.005, 3.58, 29.01], [-0.035, 3.565, 25.879], [3.101, 1.801, 26.483], [3.069, 1.815, 28.435], [4.661, 0.899, 29.032], [4.687, 0.918, 25.854], [1.561, 4.472, 26.475], [1.557, 4.437, 28.43], [3.11, 3.587, 29.032], [3.143, 3.601, 25.787]]}, "run_times": ["r²SCAN+rVV10 relaxation of a strained layer in VASP, 2 runs (4 to 32 atoms): 98 to 1,383 s each on 16 vCPUs (Intel Xeon).", "r²SCAN and HSE06 levels of a strained layer in VASP, 2 runs (4 to 32 atoms): 66 to 2,197 s each on 16 vCPUs (AMD EPYC).", "r²SCAN levels of a strained layer, without and with spin–orbit coupling, in VASP, 2 runs (4 to 32 atoms): 37 to 943 s each on 16 vCPUs (Intel Xeon).", "r²SCAN relaxation of the superlattice in VASP, 2 runs (96 atoms): 592 to 1,750 s each on 60 vCPUs (AMD EPYC, Intel Xeon)."]}